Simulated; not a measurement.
{"material": "amorphous SiO₂/largely crystalline HfO₂ with an oxide layer of 50% Be and 50% P", "family": "dipole layers between amorphous silica and largely crystalline hafnia", "design": {"dopant": "Be", "codopant": "P", "share": 50}, "added_cations_1e14_per_cm2": {"Be": 3.63, "P": 3.63}, "method": "Learned potentials made this structure. NEP89 quenched the two films, and PET-MAD relaxed them, and then, with every mass set to 25 u, melted the middle of the stack at 5000 K, held it at 3200 K for 4.5 ps, cooled it to 1400 K in 9 ps and then to 100 K, and relaxed it. r²SCAN at 500 eV (PAW, Γ point, dipole correction) then relaxed it for up to 12 steps, towards 0.12 eV/Å. Atoms tagged 0 stayed where the potentials put them, and those tagged 2 moved as one body. The undoped stacks' and crystalline oxides' values were calculated beforehand in the DFT code, with the same PAW files. A threshold shift is the vacuum step of a blank, which is the same stack with a layer of HfO₂, less this stack's. In trials with P alone, no chain of bonds joined the silica to the hafnia in 3 of 16 cells. The shift of such a cell is that of two separate faces with the oxide between them, and not of a bonded gate stack.", "check_against_measurements": "This method missed its check: for six elements, differences between mean shifts were 0.32 V off, where 0.25 was allowed and predicting no change gives 0.44. That supports a large change's direction, and not its size. The other quantities are unchecked. No measured shift was compared for Be. No measured shift was compared for P.", "limits": "There is no silicon channel, gate metal or fixed charge, and the layer was put at the interface by hand. The potentials have no explicit long-range electrostatics. PET-MAD's energies favour large dipoles more than r²SCAN's do, so it probably exaggerates differences between layers. The slab's free faces can set its gap. The melt's height is fixed by an assumed volume for each oxide, which the added thickness mostly repeats.", "note": "This is one small glass. Its step scatters from glass to glass by 0.6 to 1.2 V, depending on the layer, so only the mean of many is a prediction. A state's shares are as the DFT code divides it among the atoms, and another division would give other shares.", "zero_of_the_shifts": "The blank only adds HfO₂ to HfO₂, which should shift nothing, yet its vacuum step lies 0.26 ± 0.05 V from that of the stack with no layer, for an unknown cause. So the zero of these shifts is unsure by about that much, and those from the blank were mostly more negative than the measured ones. This layer's mean shift is negative from the blank and positive from the stack with no layer, so the calculation doesn't show which way it moves a threshold.", "threshold_shift_of_all_cells_V": {"mean": -0.254, "standard_error": 0.106, "cells": 126, "mean_from_the_stack_with_no_layer": 0.026}, "r2SCAN": {"vacuum_step_hafnia_less_silica_eV": -2.397, "slab_gap_eV": 3.421, "highest_filled_state_shares": {"O": 0.94, "Si": 0.03, "Hf": 0.01, "P": 0.0, "Be": 0.02}, "lowest_empty_state_shares": {"O": 0.39, "Si": 0.0, "Hf": 0.6, "P": 0.0, "Be": 0.0}, "threshold_shift_V": 1.85, "largest_force_left_eV_per_angstrom": 0.104, "dopants": {"Be": {"effective_coordination_number": 3.12, "oxygen_bond_angstrom": 1.57, "share_of_its_oxygens_on_Si": 0.23, "share_of_its_oxygens_on_Hf": 0.54}, "P": {"effective_coordination_number": 3.94, "oxygen_bond_angstrom": 1.539, "share_of_its_oxygens_on_Si": 0.06, "share_of_its_oxygens_on_Hf": 0.69}}, "Si_O_Si_bridges": 46, "oxygens_on_one_Si": 4, "O_O_bonds": 0}, "structure_from_the_learned_potentials": {"cell_angstrom": [10.5, 10.5, 29.0], "elements": "O O Si Si O O O O O Si O O O Si Si Si O O Si O Si O O Si O Si O Si O O O O O O O Si Si O Si O Si Si Si O O O Si Si O Si O O O O Si O O Si O O O O O O Si O O O O O Si O Hf O O O O Hf Hf Hf O O O O O Hf O Hf O Hf O O O O Hf Hf O O Hf O O O Hf Hf Hf O O O O Hf O O Hf O O Hf Hf O O O O O O O O Hf O Hf O O O O Hf O O O Hf Hf O Hf O O Hf O O O O O P O O P P O O Be O O Be O Be O O Be O P", "tags": "0101110001010011111010110011101101100000001000010100000110111011010100112212122211112121211122221212111212221122211211221221111211121221222112121111111111111111111111", "positions_angstrom": [[4.548, 9.423, 6.236], [9.809, 3.407, 9.337], [1.286, 8.733, 8.846], [0.561, 2.446, 9.744], [3.959, 1.822, 13.383], [3.489, 1.184, 10.727], [8.358, 1.677, 8.407], [8.595, 7.397, 7.7], [8.01, 4.345, 7.512], [3.941, 6.664, 10.145], [7.079, 8.586, 5.747], [0.266, 1.358, 10.907], [4.397, 6.359, 8.624], [4.321, 5.8, 7.127], [5.108, 8.595, 12.043], [3.538, 0.732, 12.31], [8.617, 8.272, 10.068], [8.472, 4.505, 12.244], [9.51, 5.566, 11.561], [0.946, 1.65, 8.389], [9.386, 7.195, 9.111], [2.76, 8.645, 8.158], [5.916, 1.242, 9.625], [4.548, 4.255, 11.662], [8.089, 6.135, 5.521], [7.242, 4.876, 6.167], [7.025, 6.305, 11.247], [4.449, 1.956, 9.704], [4.623, 10.063, 12.425], [6.336, 0.711, 5.265], [4.299, 8.16, 10.652], [2.414, 6.11, 10.364], [6.229, 2.314, 7.304], [9.502, 5.236, 14.898], [3.02, 4.242, 12.216], [0.662, 1.818, 6.778], [0.393, 9.435, 6.171], [3.767, 2.085, 8.239], [6.037, 2.273, 5.707], [2.039, 2.406, 6.202], [8.977, 3.139, 7.976], [6.831, 1.205, 8.305], [0.811, 10.445, 11.516], [0.237, 0.528, 5.872], [6.647, 10.227, 7.684], [4.456, 2.57, 5.566], [3.451, 2.866, 6.821], [7.836, 7.719, 11.379], [1.895, 8.942, 5.729], [1.9, 4.779, 11.157], [9.952, 2.892, 6.693], [6.951, 3.549, 5.195], [3.434, 4.455, 7.103], [9.718, 8.455, 5.578], [8.378, 7.651, 6.113], [4.727, 3.409, 10.308], [1.693, 3.521, 10.15], [3.227, 8.516, 6.584], [6.724, 8.792, 11.759], [0.511, 5.128, 11.902], [2.027, 0.171, 12.534], [3.613, 6.975, 6.257], [5.85, 4.113, 12.614], [4.741, 5.751, 11.156], [6.135, 9.835, 6.186], [9.274, 5.81, 9.963], [0.512, 7.299, 9.022], [9.108, 7.04, 12.302], [0.296, 9.447, 7.784], [5.799, 5.492, 6.561], [7.021, 5.227, 12.497], [1.247, 9.486, 10.271], [1.513, 0.139, 22.275], [5.348, 8.893, 21.796], [7.826, 7.217, 16.437], [0.145, 0.143, 23.748], [4.495, 0.139, 20.203], [9.35, 1.888, 23.376], [1.512, 7.139, 22.274], [9.35, 8.887, 23.378], [6.466, 6.991, 20.073], [6.93, 6.129, 13.874], [3.798, 9.705, 17.839], [9.247, 7.169, 19.89], [5.393, 7.142, 23.754], [0.182, 1.517, 16.223], [8.205, 0.138, 23.804], [5.062, 5.526, 19.778], [2.625, 1.889, 21.992], [7.796, 3.378, 18.566], [1.31, 5.424, 18.478], [3.511, 4.511, 16.89], [0.146, 7.142, 23.749], [8.205, 3.639, 23.802], [4.098, 8.888, 23.379], [6.762, 7.139, 22.28], [0.644, 3.124, 15.405], [0.098, 5.395, 21.791], [10.468, 1.777, 19.691], [7.873, 1.889, 21.992], [3.761, 7.052, 19.78], [9.203, 8.919, 18.041], [8.723, 6.962, 14.724], [1.513, 3.639, 22.275], [4.759, 8.866, 19.472], [8.204, 7.138, 23.805], [5.394, 0.141, 23.753], [7.874, 5.39, 21.991], [5.402, 5.876, 17.796], [4.928, 1.98, 19.709], [7.876, 8.888, 21.992], [5.394, 3.641, 23.754], [4.097, 5.388, 23.38], [8.342, 9.06, 14.046], [9.274, 3.476, 19.95], [4.098, 1.888, 23.381], [7.815, 7.284, 18.371], [1.286, 7.44, 19.936], [0.098, 8.893, 21.792], [5.347, 5.394, 21.797], [1.012, 2.26, 18.014], [0.145, 3.64, 23.747], [2.952, 3.64, 23.802], [3.889, 3.806, 19.642], [9.17, 1.774, 17.898], [7.93, 0.048, 18.162], [6.416, 3.788, 20.033], [6.762, 0.138, 22.281], [6.686, 1.49, 18.972], [9.072, 0.163, 19.917], [8.514, 5.28, 18.381], [2.953, 0.139, 23.803], [10.207, 5.348, 19.705], [0.098, 1.894, 21.79], [2.626, 8.889, 21.988], [1.16, 0.089, 20.106], [9.349, 5.389, 23.377], [6.761, 3.639, 22.28], [5.346, 1.894, 21.796], [2.331, 3.673, 18.341], [6.548, 9.062, 18.568], [2.952, 7.139, 23.802], [10.395, 8.952, 19.739], [2.625, 5.389, 21.99], [4.833, 7.61, 13.247], [3.61, 1.716, 18.081], [10.158, 9.747, 12.459], [8.772, 2.494, 15.181], [4.134, 5.925, 16.819], [0.0, 8.123, 14.477], [6.294, 2.051, 14.588], [9.821, 9.409, 13.98], [3.417, 0.485, 17.055], [7.479, 0.669, 16.292], [1.965, 0.423, 16.585], [2.322, 6.783, 18.843], [3.126, 6.925, 17.385], [6.965, 3.13, 16.743], [4.813, 1.549, 14.605], [4.368, 0.762, 15.912], [9.816, 3.799, 15.011], [4.654, 6.242, 15.455], [10.235, 0.118, 14.822], [5.447, 6.714, 14.242], [1.278, 3.522, 20.195], [7.348, 2.084, 15.656]]}, "structure_after_r2SCAN": {"cell_angstrom": [10.5, 10.5, 29.0], "elements": "O O Si Si O O O O O Si O O O Si Si Si O O Si O Si O O Si O Si O Si O O O O O O O Si Si O Si O Si Si Si O O O Si Si O Si O O O O Si O O Si O O O O O O Si O O O O O Si O Hf O O O O Hf Hf Hf O O O O O Hf O Hf O Hf O O O O Hf Hf O O Hf O O O Hf Hf Hf O O O O Hf O O Hf O O Hf Hf O O O O O O O O Hf O Hf O O O O Hf O O O Hf Hf O Hf O O Hf O O O O O P O O P P O O Be O O Be O Be O O Be O P", "tags": "0101110001010011111010110011101101100000001000010100000110111011010100112212122211112121211122221212111212221122211211221221111211121221222112121111111111111111111111", "positions_angstrom": [[4.548, 9.423, 6.236], [9.82, 3.419, 9.331], [1.286, 8.733, 8.846], [0.606, 2.501, 9.721], [4.165, 1.919, 13.283], [3.5, 1.199, 10.704], [8.358, 1.677, 8.407], [8.595, 7.397, 7.7], [8.01, 4.345, 7.512], [3.987, 6.714, 10.134], [7.079, 8.586, 5.747], [0.376, 1.433, 10.917], [4.397, 6.359, 8.624], [4.321, 5.8, 7.127], [5.206, 8.66, 11.979], [3.636, 0.793, 12.286], [8.67, 8.322, 10.044], [8.496, 4.585, 12.253], [9.541, 5.615, 11.543], [0.946, 1.65, 8.389], [9.391, 7.21, 9.095], [2.76, 8.645, 8.158], [5.92, 1.235, 9.624], [4.588, 4.294, 11.664], [8.089, 6.135, 5.521], [7.242, 4.876, 6.167], [7.056, 6.407, 11.273], [4.471, 1.971, 9.693], [4.695, 10.107, 12.402], [6.336, 0.711, 5.265], [4.415, 8.208, 10.593], [2.447, 6.216, 10.402], [6.229, 2.314, 7.304], [9.722, 5.349, 14.827], [3.048, 4.296, 12.191], [0.662, 1.818, 6.778], [0.393, 9.435, 6.171], [3.767, 2.085, 8.239], [6.037, 2.273, 5.707], [2.039, 2.406, 6.202], [8.977, 3.139, 7.976], [6.831, 1.205, 8.305], [0.92, 10.514, 11.503], [0.237, 0.528, 5.872], [6.647, 10.227, 7.684], [4.456, 2.57, 5.566], [3.451, 2.866, 6.821], [7.904, 7.798, 11.366], [1.895, 8.942, 5.729], [1.938, 4.846, 11.127], [9.952, 2.892, 6.693], [6.951, 3.549, 5.195], [3.434, 4.455, 7.103], [9.718, 8.455, 5.578], [8.378, 7.651, 6.113], [4.794, 3.393, 10.353], [1.729, 3.611, 10.087], [3.227, 8.516, 6.584], [6.828, 8.901, 11.761], [0.536, 5.158, 11.87], [2.125, 0.248, 12.549], [3.613, 6.975, 6.257], [5.864, 4.248, 12.667], [4.797, 5.761, 11.092], [6.135, 9.835, 6.186], [9.256, 5.833, 9.956], [0.512, 7.299, 9.022], [9.186, 7.114, 12.278], [0.296, 9.447, 7.784], [5.799, 5.492, 6.561], [7.06, 5.326, 12.514], [1.292, 9.512, 10.269], [1.799, 0.329, 22.193], [5.634, 9.083, 21.714], [8.07, 7.344, 16.399], [0.431, 0.333, 23.666], [4.824, 0.319, 20.09], [9.636, 2.078, 23.293], [1.798, 7.329, 22.192], [9.636, 9.077, 23.296], [6.749, 7.17, 19.998], [7.064, 6.24, 13.887], [4.123, 9.907, 17.717], [9.54, 7.359, 19.838], [5.679, 7.332, 23.672], [0.49, 1.677, 16.121], [8.491, 0.328, 23.722], [5.337, 5.708, 19.704], [2.911, 2.079, 21.909], [8.088, 3.563, 18.473], [1.592, 5.609, 18.437], [3.737, 4.743, 16.848], [0.432, 7.332, 23.666], [8.491, 3.829, 23.72], [4.383, 9.078, 23.297], [7.048, 7.329, 22.198], [0.941, 3.269, 15.281], [0.384, 5.585, 21.709], [10.749, 1.956, 19.604], [8.159, 2.079, 21.91], [4.033, 7.227, 19.746], [9.486, 9.1, 17.963], [8.913, 7.053, 14.662], [1.799, 3.829, 22.192], [5.038, 9.048, 19.352], [8.49, 7.328, 23.723], [5.679, 0.331, 23.671], [8.16, 5.58, 21.909], [5.635, 6.098, 17.735], [5.228, 2.169, 19.616], [8.162, 9.078, 21.91], [5.68, 3.831, 23.672], [4.383, 5.578, 23.298], [8.507, 9.189, 14.098], [9.55, 3.644, 19.877], [4.384, 2.078, 23.299], [8.107, 7.476, 18.311], [1.575, 7.632, 19.885], [0.384, 9.083, 21.71], [5.633, 5.584, 21.715], [1.309, 2.418, 17.928], [0.431, 3.83, 23.664], [3.238, 3.83, 23.72], [4.168, 3.987, 19.569], [9.459, 1.96, 17.818], [8.212, 0.231, 18.063], [6.698, 3.974, 19.943], [7.048, 0.328, 22.199], [6.992, 1.68, 18.902], [9.354, 0.347, 19.829], [8.81, 5.464, 18.33], [3.239, 0.329, 23.721], [10.478, 5.523, 19.631], [0.384, 2.084, 21.707], [2.912, 9.079, 21.906], [1.447, 0.275, 20.028], [9.635, 5.579, 23.294], [7.047, 3.829, 22.198], [5.632, 2.084, 21.714], [2.609, 3.845, 18.273], [6.839, 9.25, 18.501], [3.238, 7.329, 23.719], [10.676, 9.133, 19.659], [2.911, 5.579, 21.908], [4.939, 7.638, 13.146], [3.942, 1.913, 17.959], [10.263, 9.856, 12.465], [9.062, 2.634, 15.07], [4.353, 6.157, 16.782], [0.18, 8.221, 14.435], [6.582, 2.238, 14.474], [9.986, 9.518, 13.988], [3.748, 0.686, 16.927], [7.732, 0.862, 16.213], [2.299, 0.623, 16.454], [2.598, 6.975, 18.807], [3.364, 7.162, 17.368], [7.284, 3.323, 16.638], [5.106, 1.703, 14.456], [4.701, 0.945, 15.788], [10.09, 3.92, 14.891], [4.826, 6.486, 15.418], [10.449, 0.209, 14.837], [5.608, 6.853, 14.184], [1.557, 3.698, 20.114], [7.633, 2.263, 15.548]]}, "run_times": ["melt and quench of 2 cells with the learned potential PET-MAD, 64 runs (166 atoms): 2,256 to 5,092 s each on 4 vCPUs (AMD EPYC, Intel Xeon).", "r²SCAN relaxation, 126 runs (166 atoms): 120 to 810 s each on 16 vCPUs (AMD EPYC, Intel Xeon).", "HSE06 single point, 4 runs (166 atoms): 592 to 668 s each on 16 vCPUs (AMD EPYC, Intel Xeon)."]}